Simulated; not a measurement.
{"formula": "Ti2VCo", "space_group": "Fm-3m", "property": "relaxed structure and formation energy", "method": {"name": "r²SCAN", "program": "dft", "known_error": "On magnetic metals in our tests, it missed measured formation enthalpies by 0.08 eV per atom and volumes by 2% on average. Its competing phases and elements may have used any of our builds. Put on one zero, their energies agreed within 0.13 meV per atom in nine of ten, but about one magnetic run in fifty ended in another state."}, "notes": ["A learned potential took the relaxation's first steps, and DFT finished it. No distortion of lower symmetry was looked for, except any that an order of spins or orbitals brings, so the crystal may be unstable against one.", "The hull is built from a list of measured and predicted phases of these elements, in the same method. Most of those were relaxed by a learned potential and then loosely by DFT, which in a few left the potential's cell as it was.", "In our tests the cohesive energies of 22 transition metals missed by 0.4 eV per atom on average, and a compound carries its elements' errors in proportion.", "The states at the Fermi level are averaged over about 0.1 eV.", "The formation energy is relative to ω-Ti (lower in r²SCAN than its usual form), bcc V and ferromagnetic fcc Co (lower in r²SCAN than its usual form).", "r²SCAN puts the magnetic metals Cr, Fe and Co too low in energy beside many of their compounds, so one that has been made can seem unstable, most of all where that element is among its competing phases. In our tests, the formation energies of CoSb, Co₂P, Zr₂Co, HfCo₂, FeGe, FeSi and Cr₃Si lay about 0.1 to 0.2 eV per atom above measured ones, but those of Pt's alloys with Cr or Fe (CrPt₃, FePt, FePt₃ and Fe₃Pt) lay about as far below.", "r²SCAN can give a metal moments that are too large, or that the real one lacks, and can choose the wrong order."], "caution": "Some of these results are doubtful; see the notes after them.", "values": {"formation_energy_eV_per_atom": -0.156, "energy_above_hull_meV_per_atom": 54, "cohesive_energy_eV_per_atom": 4.85, "band_gap_eV": 0.0, "states_at_fermi_level_per_eV_per_atom": 0.79, "unenhanced_sommerfeld_coefficient_mJ_per_K2_per_mol_of_atoms": 1.87, "density_g_per_cm3": 5.95, "volume_Å3_per_atom": 14.35, "magnetic_order": "ferrimagnetic", "kind_of_order_is_decided_in_this_method": false, "net_moment_μB_per_formula_unit": 1.84, "dimensions_of_bonding": 3, "is_polar": false, "nearest_neighbours_Å": {"Ti–Co": 2.65, "Ti–V": 2.65}, "neighbours": {"Ti": "4 V at 2.65 Å, 4 Co at 2.65 Å and 6 Ti at 3.06 Å", "V": "8 Ti at 2.65 Å and 6 Co at 3.06 Å", "Co": "8 Ti at 2.65 Å and 6 V at 3.06 Å"}, "lowest_mixture_of_other_formulas": [{"formula": "TiCo", "space_group": "Pm-3m", "share_of_atoms": 0.5, "formation_energy_eV_per_atom": -0.408, "structure_is_from": "the Materials Project"}, {"formula": "TiV2", "space_group": "I4/mmm", "share_of_atoms": 0.375, "formation_energy_eV_per_atom": -0.016, "structure_is_from": "Alexandria"}, {"formula": "Ti", "share_of_atoms": 0.125}], "energy_above_that_mixture_meV_per_atom": 54}, "structure": {"cell": {"a": 6.123}, "sites": [["Ti", "8c", 0.25, 0.25, 0.25], ["V", "4a", 0, 0, 0], ["Co", "4b", 0.5, 0.5, 0.5]], "relaxed_in": "r²SCAN", "before_relaxation": {"source": "a calculated one from the Alexandria database", "space_group": "Fm-3m", "cell": {"a": 6.08}, "sites": [["Ti", "8c", 0.25, 0.25, 0.25], ["V", "4a", 0, 0, 0], ["Co", "4b", 0.5, 0.5, 0.5]]}}, "notes_on_the_results": {"notes": ["Another structure of this formula, one from Alexandria in space group P4/mmm, lies 47 meV per atom below the crystal. That structure has a formation energy of −0.204 eV per atom and 14.5 Å³ per atom, and is listed with 4 atoms in its primitive cell. On its own mesh of k-points, that structure's gap is zero in r²SCAN.", "The relaxed crystal is itself among the listed phases, one built by analogy with a form of Ti₂MnCo.", "The magnetic order is undecided, since the lowest states are too close to rank with confidence."]}, "run_times": {"relaxation_and_ground_state": ["The learned potential PET-OMat, first guess at the structure, which DFT may not use (4 atoms): 13 s on 4 vCPUs (AMD EPYC).", "r²SCAN single point, 10 runs: from 5 s (4 atoms, 9×9×9 k-mesh, light settings) to 42 s (8 atoms, 512 k-points, spin-polarised, light settings) on 4 vCPUs (Intel Xeon), summing to 3.0 min.", "r²SCAN single point (16 atoms, 256 k-points, spin-polarised, light settings): 18 s on 16 vCPUs (Intel Xeon).", "r²SCAN relaxation (4 atoms, 9×9×9 k-mesh, spin-polarised, 9 steps): 22 s on 4 vCPUs (Intel Xeon).", "r²SCAN relaxation, 2 runs (4 atoms, 15×15×15 k-mesh, spin-polarised, 5 steps): 8 to 15 s each on 16 vCPUs (Intel Xeon).", "r²SCAN single point with band energies (4 atoms, 15×15×15 k-mesh, bands at 132 k-points, spin-polarised): 24 s on 4 vCPUs (Intel Xeon).", "Together these used 27 vCPU-minutes."]}}